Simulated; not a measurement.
{"fragment": "AlHF2", "formula": "AlHF2", "face": "Ru(0001)", "about": "Part of a network of reactions for the thermal atomic layer deposition of Ru on itself. The slab was cut from the crystal at rev-vdW-DF2's lattice (a = 2.711, c = 4.276 Å), and is 6.4 Å thick, with its lowest 50% of atoms held. In rev-vdW-DF2's tests of this slab with Cl, CO and an adatom, a finer k-mesh than the energies' moved an energy of adsorption by up to 0.01 eV (0.5%), a wider cell (where the site was the same) by 0.01 eV (0.6%), and more held layers by 0.07 eV (3.3%), where the percentages are of those energies' mean size.", "method": "Plane-wave PAW DFT. rev-vdW-DF2 made the structures and vibrations, from starts that learned potentials proposed, and r²SCAN+rVV10, optB88-vdW and RPBE are single points on those structures. optB88-vdW is close kin to rev-vdW-DF2, so their agreement shows little, and RPBE has no dispersion, so it binds large fragments too weakly. A star marks what is adsorbed. Each fragment is alone in its cell on a clean face, where a film that grows is crowded and rough. Energies are electronic, with no zero-point energy unless they say so. The slab is Ru64, with its lowest 32 atoms held, in a cell of 1.02 nm² by 22.5 Å, with a dipole correction. Its k-mesh is 2×2 shifted for structures and 3×3 shifted for energies, which are extrapolated from a Gaussian smearing of 0.2 eV. Each energy had a search for lower electronic states. rev-vdW-DF2's also tested for a magnet, and the other methods have spin only where it found one. Free molecules and solids were relaxed in rev-vdW-DF2 too, in cells and meshes of their own, and each method has one cutoff for them and the slab. Atoms count as bonded within 1.22 times the sum of their covalent radii plus 0.1 Å, and hollows of different stacking aren't told apart. Wavenumbers are with the slab held still, so by the reduced mass the stretch of a bond to one of its atoms is too low, by up to about half where that atom is much the lighter.", "search": "The learned potential PET-MAD relaxed 112 starts, which were made by docking it at random sites. It then tried 64 changes to the lowest. Another learned potential relaxed 144 more starts. DFT relaxed 3 of the proposed structures.", "known_errors": ["Against 9 binding energies of H, O and small molecules on Ru, Rh and Ir, derived from measurements, the mean absolute error was 0.33 eV (29% of the mean size) in rev-vdW-DF2, 0.49 (43%) in r²SCAN+rVV10, 0.33 (29%) in optB88-vdW and 0.29 (25%) in RPBE. In rev-vdW-DF2, all of them were too strong. RPBE's error is mostly that of NH₃ and two alkanes, which it binds too weakly or not at all. In rev-vdW-DF2, 7 differences between them of over 0.2 eV (0.61 on average) were 25% off, and 100% had the right sign. So rev-vdW-DF2 missed our pass mark (0.2 eV and 25%, with differences under 50% off and 85% right in sign). Trends between faces are barely tested. No measured case had a halogen, a precursor or a large ligand, or was on Mo or a compound.", "In all 26 whole reactions that were checked against tabulated enthalpies (of metal halides, carbonyls and RuO₄), all four methods put the way from the gaseous precursor to the film too far uphill, by a mean 1.6 to 1.9 eV a molecule (47% to 57% of the mean size). Their spread doesn't show this error, and how it's shared among the steps is unknown.", "A random 75 early fragments were searched again, about three times as hard and from another seed. In rev-vdW-DF2 that found a state over 0.1 eV lower (3% of a mean formation energy) in 6 of them, by at most 0.8 eV. The larger ones among them had had about 50 to 65 starts on PET-MAD, where later ones have 112."], "first_starts_that_became_something_else_on_PET-MAD": {"AlF2* + H*": 5}, "adsorption_energy_eV": {"reaction": "AlHF2(g) → AlHF2*", "rev-vdW-DF2": -2.41, "r²SCAN+rVV10": -2.88, "optB88-vdW": -2.35, "RPBE": -1.78, "range": "1.10 eV, 47% of their mean size (0.53 eV without RPBE)", "signs": "agree"}, "formation_energy_eV": {"reaction": "Al(solid) + 2 HF(g) → AlHF2* + 0.5 H2(g)", "rev-vdW-DF2": -4.62, "r²SCAN+rVV10": -5.05, "optB88-vdW": -4.85, "RPBE": -3.86, "range": "1.19 eV, 26% of their mean size (0.43 eV without RPBE)", "signs": "agree"}, "desorption": {"about": "Whole, by detailed balance with an ideal gas, assuming that every collision sticks with no barrier, on 15 sites a nm². It may react sooner. The adsorbate's atoms vibrate harmonically on a rigid slab, with imaginary modes and those under 50 cm⁻¹ raised to that, which understates the entropy of what is loosely bound.", "°C": [200, 300, 400], "rev-vdW-DF2_zero_point_change_on_adsorbing_eV": 0.02, "free_energy_of_adsorption_at_10_Pa_eV": {"rev-vdW-DF2": [-1.15, -0.9, -0.66], "r²SCAN+rVV10": [-1.62, -1.37, -1.12], "optB88-vdW": [-1.1, -0.85, -0.6], "RPBE": [-0.52, -0.27, -0.03]}, "log10_rate_constant_per_s": {"rev-vdW-DF2": [-8.3, -4.0, -1.0], "r²SCAN+rVV10": [-13.3, -8.1, -4.5], "optB88-vdW": [-7.7, -3.5, -0.6], "RPBE": [-1.6, 1.6, 3.7], "range": [11.7, 9.7, 8.2], "range_without_RPBE": [5.6, 4.6, 3.9]}}, "in_rev-vdW-DF2": {"bonded": "Al to 3 Ru; F to 1 Ru; H to 1 Ru", "bonds_to_the_slab_Å": {"Al1–Ru(s)": [2.55, 2.59, 2.88], "F2–Ru(s)": [2.29], "H4–Ru(s)": [1.69]}, "own_bonds_Å": {"Al1–F2": 1.74, "Al1–F3": 1.66, "Al1–H4": 1.91}, "bader_charge_e": 0.19, "bader_charges_e": {"Al1": 2.27, "F2": -0.83, "F3": -0.87, "H4": -0.38}, "work_function_eV": {"clean": 5.3, "with_it": 5.91}, "d_band_centre_of_the_bonded_atoms_when_clean_eV": -1.46, "largest_move_of_a_slab_atom_Å": 0.07, "wavenumbers_cm-1": "69 79 109 142 188 201 300 371 603 767 824 1705", "structure_Å": "Al1 0.00 0.00 2.14; F2 1.53 -0.82 2.31; F3 -0.77 0.22 3.59; H4 0.56 1.77 1.69; Ru(s) -1.08 -0.99 0.00; Ru(s) 1.70 -0.98 0.03; Ru(s) 0.33 1.44 0.05"}, "run_times": ["a search for a fragment's poses with the learned potential PET-MAD (68 atoms): 376 s on 16 vCPUs (Intel Xeon).", "relaxations with a learned potential, and not DFT (68 atoms): 21 s on one shared H100.", "rev-vdW-DF2 relaxation of a slab, 4 runs (64 to 68 atoms): 29 to 150 s each on 16 vCPUs (AMD EPYC, Intel Xeon).", "rev-vdW-DF2 single point on a slab, with a search for lower electronic states, 3 runs (64 to 68 atoms): 16 to 365 s each on 16 vCPUs (AMD EPYC).", "r²SCAN+rVV10 single point on a slab, with a search for lower electronic states, 2 runs (64 to 68 atoms): 130 to 282 s each on 16 vCPUs (AMD EPYC, Intel Xeon).", "optB88-vdW single point on a slab, with a search for lower electronic states, 2 runs (64 to 68 atoms): 32 to 53 s each on 16 vCPUs (AMD EPYC).", "RPBE single point on a slab, with a search for lower electronic states, 2 runs (64 to 68 atoms): 24 to 32 s each on 16 vCPUs (AMD EPYC, Intel Xeon).", "rev-vdW-DF2 force constants of an adsorbate by finite differences in the DFT code (68 atoms): 702 s on 16 vCPUs (Intel Xeon)."]}